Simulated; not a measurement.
{"material": "Al0.67Sc0.33N with Ca on 18.8% of the cation sites and compensating vacancies on 6.25% of the N sites, stress-free", "series": ["Wurtzites with 9 Ca on cation sites and 3 anion vacancies, in a cell of 48 formula units, stress-free: the host changes", "Al0.67Sc0.33N with 9 X on cation sites and 3 anion vacancies, in a cell of 48 formula units, stress-free: the element X changes", "Al0.67Sc0.33N with 3n Ca on cation sites and n anion vacancies, in a cell of 48 formula units, stress-free: the number n changes"], "method": "Plane-wave PAW DFT in our DFT code, with static nuclei, in a neutral periodic cell of 48 formula units, Al23Sc16Ca9N45. Structures were searched with the learned potential PET-MAD, which also proposed the steps, and relaxed on r²SCAN+rVV10's forces at the k-point (¼, ¼, ¼). Values in r²SCAN, PBEsol and LDA are each relaxed again in that functional, on its own lattice, and HSE06's are single points on the r²SCAN+rVV10 structures. Energies, gaps and charges are taken on four k-points that include Γ, after a search for lower electronic states, which also tries spin in the main method, and in the others if the gap is narrow. A gap is between the last filled and the first empty level there, a defect's included. The smooth cutoff is centred at 570 eV, or 510 eV in HSE06. The cell's size and c/a are free, and it keeps its hexagonal or cubic shape. The cations are in one fixed quasi-random arrangement. Coordinations are Hoppe's effective ones, with their weighted bond lengths. PET-MAD tried each compensating vacancy or guest anion on each site in turn, separately in each stress-free phase. The layered structure is the wurtzite's own cell, relaxed with each column's mean buckling held at zero, so it needn't be a minimum. Rock salt and zinc blende have a quasi-random arrangement of their own. Two cells' levels are lined up by the mean electrostatic potential at their N atoms. There is no vibrational, surface or interface energy.", "known_errors": ["The checks against measurements give mean differences, for r²SCAN+rVV10 unless another method is named. Our marks were set beforehand. A value's is in brackets, and changes between compositions or stresses have to be within 50% of their size, with 80% going the right way.", "The lattice constant a, against AlScN and GaScN films: 0.8% off on 13 values (mark 1%); the changes are 31% off; 9 of 9 go the right way. This met our marks.", "The ratio c/a, against AlScN, AlBN, GaScN and ZnMgO films: 0.9% off on 20 values (mark 1.5%); the changes are 33% off; 12 of 12 go the right way. This met our marks.", "The HSE06 gap, against AlScN, AlBN, AlYN and ZnMgO films: 12% off on 13 values (mark 10%); the changes are 39% off; 7 of 8 go the right way. This missed our marks.", "The dopant's share past which rock salt is lower than wurtzite, against where it first appears in films: 33% off on 4 values (mark 25%). This missed our marks. It's 49% against 35 to 40% in AlScN, 37% against 58% in ZnMgO, and 19% against 30% in AlCrN.", "Other dopants weren't checked, nor the effects of vacancies or strain.", "VASP's r²SCAN+rVV10 differs by 1% on 7 energies (of 339 meV per formula unit on average).", "In undoped crystals, on 33 energies (of 350 meV per formula unit on average), the differences from the RPA are 3% for r²SCAN+rVV10, 5% for r²SCAN, 9% for PBEsol, 6% for LDA and 4% for HSE06.", "A doped cell's stress-free phases are searched twice, the second time harder. So a lower form may remain.", "Another quasi-random arrangement of the dopants changed 36 energies between phases by 5% on average, and 27 meV per formula unit at most."], "doubts": ["Some of these results are doubtful; see the notes after them."], "energy_over_the_wurtzite_phase_meV_per_formula_unit": {"layered hexagonal (held flat)": {"r²SCAN+rVV10": 56.7, "HSE06": 54.6, "methods_agree_on_the_sign": "yes among these, but the wurtzite phase isn't kept in r²SCAN, PBEsol and LDA"}, "rock salt": {"r²SCAN+rVV10": 9.3, "HSE06": 25.3, "methods_agree_on_the_sign": "yes among these, but the wurtzite phase isn't kept in r²SCAN, PBEsol and LDA"}, "zinc blende": {"r²SCAN+rVV10": 168.7, "HSE06": 167.9, "methods_agree_on_the_sign": "yes among these, but the wurtzite phase isn't kept in r²SCAN, PBEsol and LDA"}}, "lowest_of_these": {"r²SCAN+rVV10": "wurtzite", "HSE06": "wurtzite"}, "changes": {"from": "AlN with Sc on 33.3% of the cation sites, stress-free", "the layered hexagonal (held flat) phase's energy over the wurtzite phase's, in meV per formula unit": {"r²SCAN+rVV10": -18.9, "HSE06": -19.5, "methods_agree_on_the_sign": "yes among these, but the wurtzite phase isn't kept in r²SCAN, PBEsol and LDA"}, "the rock salt phase's energy over the wurtzite phase's, in meV per formula unit": {"r²SCAN+rVV10": -92.6, "HSE06": -83.7, "methods_agree_on_the_sign": "yes among these, but the wurtzite phase isn't kept in r²SCAN, PBEsol and LDA"}, "the zinc blende phase's energy over the wurtzite phase's, in meV per formula unit": {"r²SCAN+rVV10": 65.1, "HSE06": 61.0, "methods_agree_on_the_sign": "yes among these, but the wurtzite phase isn't kept in r²SCAN, PBEsol and LDA"}, "the wurtzite phase's gap, in eV": {"r²SCAN+rVV10": -2.11, "HSE06": -2.36, "methods_agree_on_the_sign": "yes among these, but the wurtzite phase isn't kept in r²SCAN, PBEsol and LDA"}, "the wurtzite phase's last filled and first empty levels, in eV": {"HSE06": [0.6, -1.76]}}, "phases": {"wurtzite": {"search": "PET-MAD relaxed 371 starts, of which 215 kept this phase, and r²SCAN+rVV10 refined 6.", "r²SCAN+rVV10": {"a_A": 3.445, "c_A": 4.827, "c_over_a": 1.401, "mean_u": 0.4542, "least_and_most_buckling_of_a_column_A": [-0.45, 0.57], "volume_per_cation_site_A3": 24.81, "by_element": {"Al": {"coordination": 3.8, "bond_A": 1.909, "bader_charge_e": 2.47}, "Sc": {"coordination": 4.1, "bond_A": 2.115, "bader_charge_e": 1.86}, "Ca": {"coordination": 3.8, "bond_A": 2.326, "bader_charge_e": 1.42}, "N": {"coordination": 3.5, "bond_A": 1.982, "bader_charge_e": -2.21}}}, "gap_eV": {"r²SCAN+rVV10": 1.59, "HSE06": 2.22}, "lowest_sites_found": [{"what": "anion vacancy", "bonded_sites": ["Al", "Al", "Ca", "Ca"], "nearest_dopant_A": 2.1, "nearest_vacancy_A": 5.8}, {"what": "anion vacancy", "bonded_sites": ["Al", "Ca", "Sc", "Sc"], "nearest_dopant_A": 2.1, "nearest_vacancy_A": 5.8}, {"what": "anion vacancy", "bonded_sites": ["Al", "Al", "Ca", "Ca"], "nearest_dopant_A": 2.1, "nearest_vacancy_A": 5.8}]}, "layered hexagonal (held flat)": {"r²SCAN+rVV10": {"a_A": 3.552, "c_A": 4.465, "c_over_a": 1.257, "mean_u": 0.5, "least_and_most_buckling_of_a_column_A": [0.0, 0.0], "volume_per_cation_site_A3": 24.4, "by_element": {"Al": {"coordination": 4.0, "bond_A": 1.956, "bader_charge_e": 2.48}, "Sc": {"coordination": 4.5, "bond_A": 2.122, "bader_charge_e": 1.86}, "Ca": {"coordination": 4.2, "bond_A": 2.312, "bader_charge_e": 1.41}, "N": {"coordination": 3.9, "bond_A": 2.031, "bader_charge_e": -2.21}}}, "r²SCAN": {"a_A": 3.565, "c_A": 4.466}, "PBEsol": {"a_A": 3.548, "c_A": 4.454}, "LDA": {"a_A": 3.514, "c_A": 4.415}, "gap_eV": {"r²SCAN+rVV10": 0.79, "r²SCAN": 0.85, "PBEsol": 0.5, "LDA": 0.45, "HSE06": 1.35}, "last_filled_and_first_empty_levels'_shifts_from_the_wurtzite_phase_eV": {"HSE06": [0.29, -0.58]}}, "rock salt": {"search": "PET-MAD relaxed 211 starts, of which 203 kept this phase, and r²SCAN+rVV10 refined 13.", "r²SCAN+rVV10": {"a_A": 4.457, "volume_per_cation_site_A3": 22.14, "by_element": {"Al": {"coordination": 4.4, "bond_A": 1.973, "bader_charge_e": 2.48}, "Sc": {"coordination": 5.1, "bond_A": 2.195, "bader_charge_e": 1.88}, "Ca": {"coordination": 5.1, "bond_A": 2.387, "bader_charge_e": 1.41}, "N": {"coordination": 4.3, "bond_A": 2.067, "bader_charge_e": -2.22}}}, "PBEsol": {"a_A": 4.436}, "LDA": {"a_A": 4.391}, "gap_eV": {"r²SCAN+rVV10": 1.15, "PBEsol": 0.79, "LDA": 0.77, "HSE06": 1.78}, "last_filled_and_first_empty_levels'_shifts_from_the_wurtzite_phase_eV": {"HSE06": [0.53, 0.08]}, "lowest_sites_found": [{"what": "anion vacancy", "bonded_sites": ["Al", "Al", "Al", "Al", "Al", "Ca"], "nearest_dopant_A": 2.2, "nearest_vacancy_A": 5.5}, {"what": "anion vacancy", "bonded_sites": ["Al", "Al", "Al", "Al", "Al", "Ca"], "nearest_dopant_A": 2.2, "nearest_vacancy_A": 5.5}, {"what": "anion vacancy", "bonded_sites": ["Al", "Ca", "Ca", "Ca", "Sc", "Sc"], "nearest_dopant_A": 2.2, "nearest_vacancy_A": 5.5}]}, "zinc blende": {"search": "PET-MAD relaxed 465 starts, of which 143 kept this phase, and r²SCAN+rVV10 refined 7.", "r²SCAN+rVV10": {"a_A": 4.678, "volume_per_cation_site_A3": 25.6, "by_element": {"Al": {"coordination": 3.7, "bond_A": 1.897, "bader_charge_e": 2.46}, "Sc": {"coordination": 3.8, "bond_A": 2.084, "bader_charge_e": 1.84}, "Ca": {"coordination": 3.3, "bond_A": 2.311, "bader_charge_e": 1.42}, "N": {"coordination": 3.4, "bond_A": 1.976, "bader_charge_e": -2.19}}}, "r²SCAN": {"a_A": 4.69}, "PBEsol": {"a_A": 4.678}, "LDA": {"a_A": 4.632}, "gap_eV": {"r²SCAN+rVV10": 1.36, "r²SCAN": 1.39, "PBEsol": 1.02, "LDA": 1.14, "HSE06": 2.08}, "last_filled_and_first_empty_levels'_shifts_from_the_wurtzite_phase_eV": {"HSE06": [-0.04, -0.18]}, "lowest_sites_found": [{"what": "anion vacancy", "bonded_sites": ["Al", "Al", "Ca", "Ca"], "nearest_dopant_A": 2.0, "nearest_vacancy_A": 5.7}, {"what": "anion vacancy", "bonded_sites": ["Al", "Ca", "Ca", "Sc"], "nearest_dopant_A": 2.0, "nearest_vacancy_A": 3.3}, {"what": "anion vacancy", "bonded_sites": ["Al", "Ca", "Ca", "Ca"], "nearest_dopant_A": 2.0, "nearest_vacancy_A": 3.3}]}}, "r²SCAN+rVV10_structure_of_the_wurtzite_phase": {"cell_A": [[10.335, 0.0, 0.0], [0.0, 11.934, 0.0], [0.0, 0.0, 9.654]], "fractional_positions": {"Al": "0.0066 0.0086 0.0183; 0.1590 0.2454 0.9747; 0.9947 0.1509 0.2641; 0.0263 0.0190 0.5320; 0.9960 0.1614 0.7745; 0.1624 0.9268 0.2678; 0.9947 0.4920 0.4499; 0.9991 0.7009 0.7348; 0.1613 0.9237 0.7681; 0.3208 0.1580 0.2068; 0.5004 0.4163 0.2751; 0.5128 0.2488 0.4507; 0.3337 0.4877 0.0204; 0.5018 0.7514 0.0157; 0.5053 0.9180 0.2661; 0.4959 0.7487 0.5053; 0.5002 0.9097 0.7650; 0.8391 0.2388 0.0150; 0.6804 0.1587 0.2628; 0.8406 0.2471 0.5115; 0.8318 0.9261 0.1899; 0.6647 0.4915 0.5092; 0.8374 0.9303 0.7832", "Sc": "0.1700 0.3968 0.2458; 0.0015 0.4937 0.0292; 0.1610 0.7510 0.9900; 0.1705 0.7574 0.5152; 0.3268 0.9851 0.0101; 0.4994 0.2549 0.0316; 0.3522 0.0017 0.5090; 0.3310 0.1562 0.7683; 0.4810 0.4114 0.7161; 0.3351 0.6768 0.2358; 0.3287 0.5093 0.4797; 0.3380 0.6725 0.7597; 0.6566 0.0070 0.9849; 0.8204 0.3984 0.2444; 0.8329 0.7511 0.9847; 0.6577 0.6632 0.2376", "Ca": "0.1749 0.2370 0.5032; 0.1569 0.4266 0.7427; 0.0011 0.6818 0.2706; 0.6879 0.0005 0.4999; 0.6594 0.1811 0.7311; 0.8536 0.4184 0.7387; 0.6558 0.4858 0.9754; 0.8205 0.7540 0.4952; 0.6623 0.6689 0.7405", "N": "0.0002 0.9966 0.2133; 0.1620 0.2218 0.2442; 0.9717 0.1460 0.4559; 0.1531 0.4219 0.4724; 0.9978 0.0025 0.7183; 0.1591 0.2322 0.7620; 0.9979 0.1610 0.9713; 0.1730 0.4048 0.0039; 0.9951 0.4948 0.2459; 0.1741 0.7775 0.2075; 0.0038 0.6404 0.5349; 0.1562 0.9322 0.4659; 0.1638 0.7688 0.7325; 0.9995 0.6479 0.9251; 0.1470 0.9252 0.9600; 0.3353 0.0019 0.2381; 0.4863 0.2431 0.2507; 0.3992 0.1768 0.5669; 0.5068 0.4064 0.4718; 0.3287 0.9860 0.7347; 0.3250 0.1628 0.0015; 0.4586 0.3978 0.9329; 0.3464 0.4895 0.2259; 0.4986 0.7683 0.2097; 0.3349 0.6825 0.4569; 0.5045 0.9039 0.4594; 0.3342 0.5146 0.6905; 0.4861 0.7669 0.6991; 0.3418 0.6548 0.9862; 0.4922 0.9021 0.9613; 0.6683 0.0018 0.2262; 0.8374 0.2234 0.2108; 0.6769 0.1878 0.4588; 0.8361 0.4116 0.4745; 0.6671 0.9861 0.7495; 0.8596 0.2362 0.7024; 0.6678 0.1802 0.9753; 0.8544 0.3931 0.9904; 0.6499 0.4818 0.2182; 0.8200 0.7746 0.2260; 0.6419 0.6494 0.4683; 0.6563 0.4793 0.7086; 0.8483 0.7819 0.7379; 0.6591 0.6792 0.9895; 0.8451 0.9348 0.9850"}}, "notes_on_the_results": {"doubts": ["In r²SCAN, the wurtzite phase had 2 of its 24 columns turn over. It ended with a mean buckling of 0.23 Å, 8 columns flat, and its atoms 0.21 Å rms sideways from their sites.", "In PBEsol, the wurtzite phase had 1 of its 24 columns turn over. It ended with a mean buckling of 0.2 Å, 9 columns flat, and its atoms 0.20 Å rms sideways from their sites.", "In LDA, the wurtzite phase had 1 of its 24 columns turn over. It ended with a mean buckling of 0.18 Å, 9 columns flat, and its atoms 0.20 Å rms sideways from their sites.", "In r²SCAN, the rock salt phase distorted past our own limit of 0.40 Å rms. It ended 0.42 Å rms from that lattice's sites."]}, "run_times": ["one phase's search with PET-MAD, and its r²SCAN+rVV10 relaxations in our DFT code, 6 runs (93 atoms): 825 to 3,868 s each on 8 vCPUs (AMD EPYC, Intel Xeon).", "one route's r²SCAN+rVV10 relaxations and elastic bands in our DFT code, with starts and steps from PET-MAD (93 atoms): 513 s on 8 vCPUs (Intel Xeon).", "r²SCAN+rVV10 single points in our DFT code, with a search for lower electronic states and Bader charges (93 atoms): 1,684 s on 8 vCPUs (Intel Xeon).", "the phases, bands and saddle relaxed again in r²SCAN, in our DFT code, with steps from PET-MAD (93 atoms): 447 s on 8 vCPUs (Intel Xeon).", "r²SCAN single points in our DFT code, with a search for lower electronic states (93 atoms): 238 s on 8 vCPUs (Intel Xeon).", "the phases, bands and saddle relaxed again in PBEsol, in our DFT code, with steps from PET-MAD (93 atoms): 422 s on 8 vCPUs (Intel Xeon).", "PBEsol single points in our DFT code, with a search for lower electronic states (93 atoms): 414 s on 8 vCPUs (Intel Xeon).", "the phases, bands and saddle relaxed again in LDA, in our DFT code, with steps from PET-MAD (93 atoms): 274 s on 8 vCPUs (Intel Xeon).", "LDA single points in our DFT code, with a search for lower electronic states (93 atoms): 127 s on 8 vCPUs (AMD EPYC).", "HSE06 single points in our DFT code, with a search for lower electronic states (93 atoms): 3,336 s on 16 vCPUs (Intel Xeon)."]}